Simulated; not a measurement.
{"material": "amorphous SiO₂/largely crystalline HfO₂ with an oxide layer of 50% B and 50% Ca, at 10.9×10¹⁴ cations/cm²", "family": "thinner and thicker dipole layers between amorphous silica and largely crystalline hafnia", "design": {"dopant": "B", "codopant": "Ca", "share": 50, "cations": 12}, "added_cations_1e14_per_cm2": {"B": 5.44, "Ca": 5.44}, "method": "Learned potentials made this structure. NEP89 quenched the two films, and PET-MAD relaxed them, and then, with every mass set to 25 u, melted the middle of the stack at 5000 K, held it at 3200 K for 4.5 ps, cooled it to 1400 K in 9 ps and then to 100 K, and relaxed it. r²SCAN at 500 eV (PAW, Γ point, dipole correction) then relaxed it for up to 12 steps, towards 0.12 eV/Å. Atoms tagged 0 stayed where the potentials put them, and those tagged 2 moved as one body. The undoped stacks' and crystalline oxides' values were calculated beforehand in the DFT code, with the same PAW files. A threshold shift is the vacuum step of a blank, which is the same stack with a layer of HfO₂, less this stack's. The blank's layer has as many cations as this one. What HSE06 adds to the blank is taken from a blank with eight. No cell was tested for whether bonds still join the silica to the hafnia.", "check_against_measurements": "At this dose the method failed its check. With La, Al and Y, mean shifts from the blank were 0.37 V off, where predicting no shift gives 0.29, though the three came out in the measured order. From the stack with no layer, which wasn't the check's zero, they were 0.20 V off. The measured values were interpolated or scaled from other doses, and the other elements and quantities are unchecked at this one. No measured shift was compared for B. No measured shift was compared for Ca.", "limits": "There is no silicon channel, gate metal or fixed charge, and the layer was put at the interface by hand. The potentials have no explicit long-range electrostatics. PET-MAD's energies favour large dipoles more than r²SCAN's do, so it probably exaggerates differences between layers. The slab's free faces can set its gap. The melt's height is fixed by an assumed volume for each oxide, which the added thickness mostly repeats.", "note": "This is one small glass. Its step scatters from glass to glass by 0.6 to 1.2 V, depending on the layer, so only the mean of many is a prediction. A state's shares are as the DFT code divides it among the atoms, and another division would give other shares.", "zero_of_the_shifts": "The blank only adds HfO₂ to HfO₂, which should shift nothing, yet its vacuum step lies 0.41 ± 0.05 V from that of the stack with no layer, for an unknown cause. So the zero of these shifts is unsure by about that much, and those from the blank were mostly more negative than the measured ones.", "threshold_shift_of_all_cells_V": {"mean": -0.853, "standard_error": 0.074, "cells": 128, "mean_from_the_stack_with_no_layer": -0.443}, "r2SCAN": {"vacuum_step_hafnia_less_silica_eV": -1.538, "slab_gap_eV": 4.048, "highest_filled_state_shares": {"O": 0.92, "Si": 0.0, "Hf": 0.01, "B": 0.02, "Ca": 0.05}, "lowest_empty_state_shares": {"O": 0.4, "Si": 0.0, "Hf": 0.6, "B": 0.0, "Ca": 0.0}, "threshold_shift_V": -0.407, "largest_force_left_eV_per_angstrom": 0.113, "dopants": {"B": {"effective_coordination_number": 2.97, "oxygen_bond_angstrom": 1.375, "share_of_its_oxygens_on_Si": 0.19, "share_of_its_oxygens_on_Hf": 0.5}, "Ca": {"effective_coordination_number": 5.16, "oxygen_bond_angstrom": 2.348, "share_of_its_oxygens_on_Si": 0.33, "share_of_its_oxygens_on_Hf": 0.46}}, "Si_O_Si_bridges": 44, "oxygens_on_one_Si": 8, "O_O_bonds": 0}, "structure_from_the_learned_potentials": {"cell_angstrom": [10.5, 10.5, 30.0], "elements": "O O O O O Si Si O O O O O O O Si O O Si O O O Si Si Si Si O O Si O O O Si O Si O O O O O O O Si O O O Si O Si O O Si Si O O Si O Si O O Si Si O O O Si O Si O O Si O Si Hf Hf Hf Hf Hf O O O O Hf O O Hf O Hf Hf Hf O O O O Hf O Hf O O O O O O O O O O O O O O O Hf Hf O Hf O Hf O O O Hf O Hf O O O O Hf O Hf O Hf Hf Hf O O O O O O O O O Hf O O O O B O O O O B Ca Ca O B O Ca O O O B B Ca B Ca O O Ca", "tags": "111011110011111000011110100010110000011011011000010000010010110001100001212121212122212122111222111222212211211212212212111122111111212212212211111111111111111111111111111", "positions_angstrom": [[2.806, 9.037, 13.342], [1.155, 9.632, 15.362], [2.247, 4.437, 10.193], [6.349, 4.383, 5.974], [6.894, 8.978, 9.483], [2.544, 7.666, 12.499], [0.036, 6.072, 13.33], [2.662, 7.792, 10.859], [3.03, 7.819, 6.327], [0.044, 4.913, 8.705], [10.451, 0.315, 10.16], [5.76, 6.779, 14.369], [7.763, 9.889, 11.971], [8.331, 5.266, 10.82], [1.862, 10.237, 13.94], [4.617, 9.996, 6.495], [5.6, 1.878, 5.981], [1.66, 4.864, 8.761], [2.139, 3.711, 7.729], [0.999, 7.242, 12.738], [7.249, 7.46, 11.574], [5.471, 3.494, 11.909], [2.499, 8.928, 9.692], [7.954, 4.515, 6.239], [6.93, 5.996, 10.895], [3.749, 8.804, 8.676], [10.024, 2.492, 7.66], [2.183, 3.877, 6.108], [5.941, 2.722, 10.524], [4.959, 3.397, 8.054], [0.503, 3.144, 17.089], [9.227, 4.09, 11.518], [3.728, 3.622, 5.678], [8.817, 10.15, 6.375], [9.662, 0.844, 5.643], [1.021, 2.878, 5.513], [1.15, 9.013, 8.673], [3.8, 3.434, 11.995], [6.379, 6.384, 9.425], [2.187, 6.271, 8.166], [9.736, 4.916, 16.125], [2.75, 3.025, 10.809], [5.723, 0.973, 8.453], [9.331, 8.546, 10.138], [2.429, 10.284, 10.588], [6.803, 7.678, 8.526], [1.872, 5.429, 5.699], [10.202, 9.527, 9.157], [5.679, 7.827, 7.357], [5.864, 2.778, 13.28], [5.149, 3.364, 6.426], [10.038, 2.383, 6.032], [9.385, 9.998, 7.876], [8.171, 4.303, 7.854], [5.798, 0.552, 6.871], [3.573, 2.112, 9.751], [9.48, 3.697, 8.602], [8.848, 3.365, 5.492], [8.543, 3.281, 12.683], [4.233, 8.568, 7.161], [7.851, 8.829, 10.804], [9.429, 3.168, 10.144], [7.244, 10.468, 6.492], [8.555, 5.945, 5.722], [9.135, 7.288, 6.441], [1.528, 2.136, 11.36], [5.087, 2.27, 9.203], [8.223, 7.359, 7.8], [0.26, 7.228, 6.619], [1.817, 6.752, 6.655], [8.934, 8.699, 5.64], [1.139, 0.559, 11.231], [0.963, 1.341, 24.071], [4.762, 4.925, 20.345], [3.557, 3.092, 22.986], [10.277, 8.285, 20.381], [8.806, 6.591, 22.963], [4.121, 3.064, 20.914], [2.441, 4.84, 22.691], [9.074, 6.583, 20.903], [7.686, 4.842, 22.678], [2.266, 2.99, 18.259], [4.928, 3.096, 24.46], [7.37, 10.086, 24.496], [6.222, 1.34, 24.082], [9.066, 10.084, 20.838], [3.558, 6.593, 22.984], [7.922, 3.08, 18.982], [8.804, 10.091, 22.962], [2.114, 3.089, 24.508], [9.071, 6.545, 13.83], [8.933, 8.306, 18.923], [1.063, 9.872, 20.245], [6.223, 4.841, 24.08], [10.172, 3.091, 24.438], [0.967, 4.839, 24.073], [4.14, 5.087, 14.801], [8.476, 0.346, 14.984], [3.088, 4.797, 19.054], [4.967, 1.348, 22.501], [4.968, 8.342, 22.5], [7.371, 6.592, 24.494], [2.113, 6.592, 24.5], [3.718, 10.128, 20.699], [7.687, 8.341, 22.676], [10.214, 1.345, 22.482], [6.61, 1.513, 19.206], [9.01, 3.119, 20.792], [10.215, 8.345, 22.483], [6.306, 4.202, 19.259], [7.885, 10.361, 17.197], [6.224, 8.339, 24.078], [7.65, 6.647, 18.882], [7.371, 3.092, 24.496], [0.966, 8.342, 24.071], [3.742, 6.65, 20.89], [3.556, 10.094, 22.983], [4.927, 10.094, 24.455], [3.686, 8.248, 18.823], [2.112, 10.092, 24.504], [2.625, 10.126, 18.831], [8.99, 4.956, 18.903], [4.988, 1.265, 20.367], [6.22, 10.029, 20.662], [10.173, 6.592, 24.438], [4.927, 6.593, 24.46], [0.994, 3.223, 19.95], [5.092, 8.286, 20.34], [1.394, 8.693, 17.63], [2.426, 6.666, 18.373], [8.595, 3.071, 17.006], [10.31, 4.894, 20.384], [8.804, 3.092, 22.963], [0.047, 1.256, 20.261], [2.439, 1.344, 22.688], [10.215, 4.84, 22.485], [9.136, 1.26, 18.93], [2.442, 8.345, 22.69], [4.965, 4.846, 22.5], [1.227, 1.117, 18.478], [10.171, 10.097, 24.437], [7.686, 1.341, 22.685], [3.313, 3.801, 16.577], [7.668, 10.099, 19.199], [6.191, 6.54, 20.309], [3.676, 1.491, 18.774], [3.098, 9.989, 16.778], [3.839, 6.201, 16.88], [3.744, 5.045, 16.153], [2.577, 1.095, 14.259], [6.613, 9.411, 15.406], [6.392, 8.482, 18.7], [0.933, 5.626, 14.663], [1.91, 9.384, 16.519], [7.56, 8.301, 13.716], [3.804, 2.787, 14.393], [0.003, 4.904, 12.179], [4.566, 6.247, 14.055], [0.755, 10.493, 12.716], [7.721, 1.336, 13.093], [0.946, 6.614, 19.857], [1.155, 5.948, 17.03], [5.894, 5.072, 11.746], [7.612, 10.212, 15.851], [0.493, 5.539, 15.941], [5.427, 7.955, 16.622], [9.797, 3.72, 16.811], [9.928, 0.901, 16.733], [3.68, 6.649, 13.073], [7.104, 6.36, 17.062], [7.619, 5.28, 15.154]]}, "structure_after_r2SCAN": {"cell_angstrom": [10.5, 10.5, 30.0], "elements": "O O O O O Si Si O O O O O O O Si O O Si O O O Si Si Si Si O O Si O O O Si O Si O O O O O O O Si O O O Si O Si O O Si Si O O Si O Si O O Si Si O O O Si O Si O O Si O Si Hf Hf Hf Hf Hf O O O O Hf O O Hf O Hf Hf Hf O O O O Hf O Hf O O O O O O O O O O O O O O O Hf Hf O Hf O Hf O O O Hf O Hf O O O O Hf O Hf O Hf Hf Hf O O O O O O O O O Hf O O O O B O O O O B Ca Ca O B O Ca O O O B B Ca B Ca O O Ca", "tags": "111011110011111000011110100010110000011011011000010000010010110001100001212121212122212122111222111222212211211212212212111122111111212212212211111111111111111111111111111", "positions_angstrom": [[2.822, 9.011, 13.217], [0.995, 9.394, 15.13], [2.26, 4.433, 10.186], [6.349, 4.383, 5.974], [6.895, 8.996, 9.441], [2.535, 7.637, 12.391], [0.06, 6.1, 13.232], [2.662, 7.763, 10.77], [3.03, 7.819, 6.327], [0.044, 4.913, 8.705], [10.448, 0.346, 10.111], [5.746, 6.713, 14.097], [7.768, 9.925, 11.864], [8.37, 5.334, 10.777], [1.804, 10.133, 13.839], [4.617, 9.996, 6.495], [5.6, 1.878, 5.981], [1.66, 4.864, 8.761], [2.139, 3.711, 7.729], [0.975, 7.282, 12.612], [7.237, 7.485, 11.521], [5.503, 3.476, 11.855], [2.494, 8.93, 9.661], [7.954, 4.515, 6.239], [6.941, 6.012, 10.866], [3.749, 8.804, 8.676], [10.024, 2.492, 7.66], [2.183, 3.877, 6.108], [5.97, 2.711, 10.477], [4.959, 3.397, 8.054], [0.414, 2.805, 16.608], [9.241, 4.158, 11.496], [3.728, 3.622, 5.678], [8.817, 10.15, 6.375], [9.662, 0.844, 5.643], [1.021, 2.878, 5.513], [1.15, 9.013, 8.673], [3.839, 3.395, 11.942], [6.361, 6.379, 9.407], [2.187, 6.271, 8.166], [9.728, 4.667, 15.726], [2.759, 3.015, 10.774], [5.723, 0.973, 8.453], [9.345, 8.532, 10.123], [2.437, 10.287, 10.557], [6.803, 7.678, 8.526], [1.872, 5.429, 5.699], [10.202, 9.527, 9.157], [5.679, 7.827, 7.357], [5.928, 2.72, 13.192], [5.149, 3.364, 6.426], [10.038, 2.383, 6.032], [9.385, 9.998, 7.876], [8.171, 4.303, 7.854], [5.798, 0.552, 6.871], [3.569, 2.089, 9.723], [9.48, 3.697, 8.602], [8.848, 3.365, 5.492], [8.505, 3.453, 12.713], [4.233, 8.568, 7.161], [7.856, 8.835, 10.746], [9.395, 3.178, 10.156], [7.244, 10.468, 6.492], [8.555, 5.945, 5.722], [9.135, 7.288, 6.441], [1.54, 2.132, 11.348], [5.082, 2.261, 9.183], [8.223, 7.359, 7.8], [0.26, 7.228, 6.619], [1.817, 6.752, 6.655], [8.934, 8.699, 5.64], [1.143, 0.56, 11.174], [0.932, 1.1, 23.596], [4.765, 4.649, 19.885], [3.527, 2.851, 22.511], [10.263, 8.059, 19.904], [8.775, 6.351, 22.488], [4.086, 2.808, 20.465], [2.411, 4.599, 22.216], [9.015, 6.363, 20.418], [7.656, 4.602, 22.203], [2.182, 2.758, 17.786], [4.898, 2.855, 23.985], [7.34, 9.845, 24.021], [6.192, 1.099, 23.607], [9.048, 9.848, 20.382], [3.528, 6.352, 22.508], [7.892, 2.842, 18.501], [8.773, 9.85, 22.487], [2.084, 2.848, 24.032], [9.072, 6.529, 13.662], [8.938, 8.097, 18.438], [1.045, 9.653, 19.829], [6.192, 4.6, 23.605], [10.142, 2.85, 23.963], [0.937, 4.598, 23.598], [4.24, 4.901, 14.48], [8.381, 0.085, 14.612], [3.108, 4.495, 18.646], [4.937, 1.107, 22.026], [4.938, 8.101, 22.024], [7.341, 6.351, 24.019], [2.083, 6.351, 24.025], [3.692, 9.9, 20.254], [7.657, 8.1, 22.2], [10.184, 1.104, 22.006], [6.6, 1.275, 18.799], [8.967, 2.899, 20.327], [10.185, 8.104, 22.008], [6.249, 3.907, 18.785], [7.832, 10.216, 16.833], [6.194, 8.098, 23.603], [7.636, 6.457, 18.396], [7.34, 2.852, 24.021], [0.936, 8.102, 23.596], [3.69, 6.398, 20.37], [3.526, 9.854, 22.508], [4.896, 9.854, 23.98], [3.704, 8.033, 18.4], [2.082, 9.851, 24.029], [2.603, 9.888, 18.431], [8.929, 4.715, 18.431], [4.953, 1.038, 19.902], [6.184, 9.798, 20.242], [10.143, 6.352, 23.962], [4.896, 6.352, 23.984], [0.947, 3.001, 19.468], [5.097, 8.045, 19.891], [1.31, 8.354, 17.342], [2.464, 6.388, 18.143], [8.511, 2.819, 16.511], [10.244, 4.675, 19.907], [8.774, 2.851, 22.488], [0.027, 1.039, 19.811], [2.409, 1.103, 22.213], [10.185, 4.599, 22.01], [9.127, 1.05, 18.492], [2.412, 8.104, 22.215], [4.935, 4.605, 22.025], [1.205, 0.857, 18.031], [10.14, 9.856, 23.962], [7.656, 1.1, 22.21], [3.253, 3.624, 16.172], [7.64, 9.884, 18.8], [6.157, 6.284, 19.813], [3.64, 1.25, 18.312], [3.033, 9.568, 16.382], [3.698, 6.03, 16.487], [3.701, 4.872, 15.771], [2.442, 0.991, 14.296], [6.356, 9.43, 15.129], [6.398, 8.27, 18.276], [0.971, 5.723, 14.576], [1.798, 9.028, 16.222], [7.595, 8.324, 13.623], [3.854, 2.549, 14.209], [0.07, 4.891, 12.113], [4.582, 6.131, 13.802], [0.718, 10.456, 12.624], [7.798, 1.369, 12.875], [0.93, 6.375, 19.554], [1.072, 5.487, 16.969], [5.94, 5.048, 11.72], [7.452, 10.113, 15.525], [0.47, 5.332, 15.775], [5.281, 7.818, 16.253], [9.734, 3.434, 16.334], [9.905, 0.626, 16.316], [3.614, 6.561, 12.923], [7.066, 6.161, 16.607], [7.604, 5.046, 14.665]]}, "run_times": ["melt and quench of 2 cells with the learned potential PET-MAD, 64 runs (171 atoms): 2,069 to 6,524 s each on 4 vCPUs (AMD EPYC, Intel Xeon).", "r²SCAN relaxation, 128 runs (171 atoms): 123 to 849 s each on 16 vCPUs (AMD EPYC, Intel Xeon).", "HSE06 single point, 4 runs (171 atoms): 473 to 707 s each on 16 vCPUs (AMD EPYC)."]}